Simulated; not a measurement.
{"formula": "Ni2TiAl", "space_group": "Fm-3m", "property": "an error bar on a formation energy", "method": {"name": "BEEF-vdW's ensemble, starting from the crystal as relaxed in r²SCAN", "program": "VASP 6.6.1", "settings": {"compare": "elements"}, "run_in": "BEEF-vdW", "as_run": ["Energies in BEEF-vdW, by VASP. Each spread is one standard deviation over its ensemble of functionals, with the structures and densities held.", "The crystal was relaxed again in BEEF-vdW, without spin, as its ground state had no moments, and its volume grew by 3.6%."], "by_quantity": ["formation energy: BEEF-vdW, with its ensemble's spread"], "in_general": "The crystal, its elements and competing phases are relaxed in BEEF-vdW, which has an ensemble of variants (Wellendorff et al., 2012). All variants are GGAs with the same dispersion, so their spread misses shared errors. Of our 124 nonmagnetic compounds, 65% had a measured enthalpy within one spread. BEEF-vdW's formation enthalpies averaged 0.18 eV per atom too shallow for insulators, 0.12 for carbides, nitrides and borides, and about right for intermetallics. VASP gives the energies, their parts, forces and stresses, and ASE makes the ensemble's members from the parts. Our own scripts step the structures to their minima, take differences between phases, and work out the members' spread and shares."}, "notes": ["Energies in BEEF-vdW, by VASP. Each spread is one standard deviation over its ensemble of functionals, with the structures and densities held.", "It wasn't set against any competing phase."], "values": {"formation_energy_in_BEEF-vdW_in_eV_per_atom": -0.621, "spread_of_the_formation_energy_over_BEEF-vdW's_ensemble_in_eV_per_atom": 0.038}, "structure": {"cell": {"a": 5.847}, "sites": [["Ni", "8c", 0.25, 0.25, 0.25], ["Ti", "4a", 0, 0, 0], ["Al", "4b", 0.5, 0.5, 0.5]], "relaxed_in": "r²SCAN", "starting_structure": "a calculated one from the Materials Project"}, "notes_on_the_results": {"notes": ["The crystal was relaxed again in BEEF-vdW, without spin, as its ground state had no moments, and its volume grew by 3.6%.", "Formation energy: −0.621 eV per atom, with a spread of 0.038, from ferromagnetic fcc Ni (space group Fm-3m), hcp Ti (space group P6_3/mmc) and fcc Al (space group Fm-3m)."], "on_the_method": {"uncertainty_of_the_calculation": {"formation energy": "0.04 eV per atom"}}}, "run_times": {"this_calculation": ["VASP, BEEF-vdW single point (4 atoms, 5×5×5 k-mesh, light settings): 17 s on 16 vCPUs (Intel Xeon).", "The learned potential PET-OMat, finite-difference Hessian to precondition DFT's relaxation, 2 runs (4 atoms): 9 to 11 s each on 4 vCPUs (Intel Xeon).", "VASP, BEEF-vdW relaxation, 2 runs (4 atoms, 3 steps): 45 s (7×7×7 k-mesh) and 2.6 min (13×13×13 k-mesh) on 16 vCPUs.", "VASP, BEEF-vdW single point with its error ensemble, 4 runs: from 16 s (1 atom, 19×19×19 k-mesh) to 45 s (4 atoms, 13×13×13 k-mesh) on 16 vCPUs, summing to 2.2 min.", "Together these used 95 vCPU-minutes."]}}